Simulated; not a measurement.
{"material": "amorphous Ti₀.₉Si₀.₁O₂ on monolayer WSe₂", "family": "amorphous insulators on monolayer channels", "design": {"channel": "WSe2", "host": "Ti", "guest": "Si", "share": 0.1, "nitrogen": 0}, "what": "one periodic stack of amorphous Ti₀.₉Si₀.₁O₂ and monolayer WSe₂, with two interfaces", "formula": "Ti37W12H8O86Se24Si4", "method": "A stack is periodic, with one perfect trigonal prismatic sheet of 12 formula units between the two faces of a film of the insulator. The film was melted and quenched alone by the learned potential PET-MAD, with every mass set to 25 u, and four hydrogens on each face, which extra anions balance (two H₂O in an oxide). Restraints kept it within 21 Å, the anions apart, and each hydrogen on an anion near its face. That potential, with D3's dispersion, laid the sheet on the film and set the stack's height. Then r²SCAN+rVV10 relaxed its atoms for up to about eight steps at Γ, and r²SCAN at one other k-point lined up the sheet and the film's middle by the potentials at their atoms. The insulator's edges are medians over 6 cells of the glass alone, which PET-MAD quenched and r²SCAN relaxed. They are from PBE0 with 1/ε∞ of exact exchange, in one snapshot of PET-MAD's zero-point and 300 K vibrations. The sheet is cut from the 2H crystal, as r²SCAN+rVV10 relaxes that. Its edges are the free sheet's in HSE06, each moved as spin–orbit coupling moves r²SCAN's. The code is our DFT code, but for the crystal, the spin–orbit shifts and the glass's ε∞, which are VASP's.", "check_against_measurements": {"summary": "This method failed its check, against 20 barriers for holes by photoemission on MoS₂ and WS₂ of one or more layers. A change of insulator was 1.31 eV off (root mean square), where 0.5 was allowed and predicting no change gives 1.28. The values were 1.0 eV off, and the worst, one each of TiO₂ and ZnO, 2.5 eV. Three changes of channel on silica were 0.95 eV off, against 0.57. Six conduction edges by internal photoemission were from 0.4 eV too low to 1.4 eV too high. These figures are from before hydrogen was tethered to the anions in the melt. The channel's gap, which the barrier for electrons subtracts, is unchecked, as are the density, the permittivity and the bonds.", "properties": {}}, "caveats": ["The barriers rest on the dipoles of the film's faces, which the potential and the assumed amount of hydrogen set, and the standard errors leave that out. The potential feels no long-range field, and nothing keeps a film unpolarised. So a stack's barriers are for the film's middle, between faces whose own can differ by 2 eV. An insulator that is grown on a sheet may meet it quite differently, and its screening of the sheet's gap isn't included.", "A stack has a gap if r²SCAN gives it over 0.3 eV at its one k-point. The others are averaged in, and the mean is unsound if they are the majority.", "By our own rule, a cell is partly crystallised if its cations' strongest Bragg peak is over half a perfect crystal's. Glassy ones have 0.15 to 0.4 of it, and some lie between.", "The hybrid's gaps of these glasses can miss those of real films by about 2 eV either way. Silica's is 9.9 eV against a measured 8.9 (Afanas'ev and Stesmans, 2000).", "The quick quench leaves defects in some films, such as molecules of water, or silicon with under four anions."], "this_stack": {"electron_barrier_ev": -0.905, "hole_barrier_ev": 4.143, "r2scan_gap_at_one_k_point_ev": 0.223}, "mean_of_all_stacks": {"electron_barrier_ev": -0.277, "hole_barrier_ev": 3.514, "percent_with_a_gap": 93.75}, "partly_crystallised": false, "strongest_bragg_peak_of_the_cations": 0.243, "closest_pair_across_without_hydrogen": {"atoms": "Se–O", "angstrom": 3.01}, "hydrogens_on_no_anion": 0, "oxygens_with_two_or_more_hydrogens": 1, "silicons_with_under_four_anions": 0, "quench_ps": 14.4, "structure_from_learned_potential": {"lattice_angstrom": [[11.424, 0.0, 0.0], [-5.712, 9.894, 0.0], [0.0, 0.0, 24.217]], "sites_fractional": [["W", 0.1784, 0.6793, 0.0575], ["Se", 0.8462, 0.3472, 0.9879], ["Se", 0.8455, 0.3464, 0.1256], ["W", 0.3476, 0.0137, 0.0561], ["Se", 0.0119, 0.6806, 0.9896], ["Se", 0.0117, 0.6806, 0.1261], ["W", 0.1796, 0.1807, 0.0561], ["Se", 0.8461, 0.8469, 0.9877], ["Se", 0.8444, 0.8466, 0.1244], ["W", 0.3458, 0.5132, 0.0567], ["Se", 0.0124, 0.1805, 0.9876], ["Se", 0.0127, 0.1794, 0.1249], ["W", 0.513, 0.8466, 0.0568], ["Se", 0.1787, 0.5137, 0.9883], ["Se", 0.1789, 0.5124, 0.1257], ["W", 0.5129, 0.3471, 0.0563], ["Se", 0.1793, 0.0127, 0.9878], ["Se", 0.1818, 0.0146, 0.1239], ["W", 0.6783, 0.6797, 0.056], ["Se", 0.3461, 0.3472, 0.9876], ["Se", 0.3461, 0.3464, 0.1252], ["W", 0.8455, 0.0138, 0.0563], ["Se", 0.5118, 0.6801, 0.9876], ["Se", 0.5126, 0.6797, 0.1253], ["W", 0.6795, 0.1803, 0.0565], ["Se", 0.3454, 0.8445, 0.9888], ["Se", 0.3463, 0.8472, 0.1255], ["W", 0.8454, 0.5131, 0.057], ["Se", 0.5135, 0.1803, 0.9875], ["Se", 0.513, 0.1808, 0.125], ["W", 0.0121, 0.847, 0.057], ["Se", 0.6799, 0.5133, 0.9875], ["Se", 0.6788, 0.5141, 0.1247], ["W", 0.0121, 0.3465, 0.0567], ["Se", 0.6789, 0.0135, 0.9878], ["Se", 0.6796, 0.0138, 0.1252], ["O", 0.8401, 0.5222, 0.3122], ["Ti", 0.5205, 0.6087, 0.6036], ["O", 0.5776, 0.9707, 0.7477], ["O", 0.7412, 0.2402, 0.3939], ["O", 0.086, 0.4806, 0.5154], ["O", 0.6003, 0.4239, 0.2487], ["Ti", 0.8266, 0.7229, 0.5303], ["O", 0.8356, 0.3799, 0.5075], ["Ti", 0.557, 0.813, 0.7218], ["Ti", 0.3455, 0.0947, 0.5854], ["O", 0.0741, 0.3683, 0.606], ["O", 0.0266, 0.1876, 0.5404], ["Ti", 0.4596, 0.0199, 0.6975], ["O", 0.5625, 0.2404, 0.5715], ["Si", 0.915, 0.8866, 0.2686], ["O", 0.5065, 0.5686, 0.4249], ["Ti", 0.1754, 0.7969, 0.8453], ["Ti", 0.3914, 0.8027, 0.6051], ["O", 0.4544, 0.3526, 0.7299], ["Ti", 0.9221, 0.2681, 0.3841], ["O", 0.9266, 0.2285, 0.4603], ["O", 0.7314, 0.4125, 0.6521], ["O", 0.5587, 0.4084, 0.3508], ["Ti", 0.3052, 0.2217, 0.6948], ["Ti", 0.3827, 0.1553, 0.4547], ["O", 0.8138, 0.2751, 0.5938], ["Ti", 0.6413, 0.7752, 0.424], ["O", 0.9369, 0.8497, 0.7421], ["O", 0.9222, 0.2891, 0.7003], ["O", 0.2539, 0.9146, 0.3296], ["O", 0.6386, 0.1083, 0.6593], ["O", 0.9906, 0.908, 0.3287], ["O", 0.7171, 0.5184, 0.5469], ["O", 0.2157, 0.7473, 0.5785], ["O", 0.0382, 0.0739, 0.4405], ["Ti", 0.3924, 0.5667, 0.4826], ["O", 0.5109, 0.8925, 0.5452], ["O", 0.1165, 0.8277, 0.6778], ["Ti", 0.7654, 0.2748, 0.6806], ["Ti", 0.523, 0.3707, 0.5487], ["O", 0.1999, 0.5808, 0.6616], ["O", 0.4008, 0.1389, 0.6643], ["O", 0.1734, 0.9429, 0.5725], ["Ti", 0.1574, 0.5575, 0.5808], ["O", 0.6547, 0.7698, 0.7706], ["O", 0.1362, 0.492, 0.7571], ["Ti", 0.7611, 0.7421, 0.7248], ["O", 0.4354, 0.9912, 0.6073], ["O", 0.482, 0.5145, 0.5291], ["O", 0.0372, 0.9835, 0.2264], ["O", 0.1053, 0.8997, 0.8284], ["Ti", 0.8107, 0.4425, 0.58], ["O", 0.6955, 0.2884, 0.747], ["O", 0.9956, 0.7361, 0.5181], ["O", 0.3987, 0.6938, 0.7593], ["O", 0.5934, 0.9194, 0.8538], ["O", 0.4886, 0.7339, 0.6443], ["Ti", 0.6445, 0.5247, 0.4091], ["Ti", 0.5048, 0.9968, 0.8219], ["Ti", 0.2448, 0.6702, 0.7325], ["O", 0.1701, 0.7578, 0.7708], ["O", 0.4835, 0.7619, 0.4551], ["O", 0.0976, 0.2851, 0.3671], ["Ti", 0.9083, 0.0457, 0.4866], ["Ti", 0.46, 0.9193, 0.4751], ["Ti", 0.7019, 0.2863, 0.4561], ["O", 0.8373, 0.1234, 0.3369], ["O", 0.3926, 0.0199, 0.7629], ["O", 0.3672, 0.0169, 0.5099], ["O", 0.1732, 0.9475, 0.4393], ["Ti", 0.8078, 0.9174, 0.6087], ["Ti", 0.0998, 0.204, 0.6123], ["O", 0.454, 0.1766, 0.2976], ["O", 0.5493, 0.988, 0.2993], ["O", 0.7992, 0.9289, 0.2619], ["O", 0.606, 0.1738, 0.8433], ["O", 0.7908, 0.4867, 0.4195], ["O", 0.7325, 0.8704, 0.6773], ["O", 0.554, 0.3215, 0.46], ["O", 0.3516, 0.3412, 0.2801], ["O", 0.4929, 0.4187, 0.6177], ["O", 0.7704, 0.4481, 0.8358], ["O", 0.351, 0.9, 0.8646], ["O", 0.0206, 0.6947, 0.383], ["Ti", 0.4365, 0.0316, 0.3342], ["O", 0.8966, 0.9131, 0.5341], ["Ti", 0.6266, 0.0879, 0.5748], ["O", 0.3032, 0.2126, 0.4059], ["O", 0.7423, 0.6972, 0.4634], ["O", 0.8888, 0.7624, 0.6135], ["O", 0.6285, 0.8263, 0.3542], ["Si", 0.9097, 0.5362, 0.3719], ["Ti", 0.9575, 0.3124, 0.5342], ["O", 0.3444, 0.6172, 0.5621], ["Ti", 0.1793, 0.8566, 0.5013], ["Ti", 0.1685, 0.251, 0.4241], ["O", 0.9804, 0.5658, 0.6013], ["O", 0.8649, 0.2808, 0.8248], ["Ti", 0.0512, 0.772, 0.612], ["Ti", 0.1034, 0.8716, 0.37], ["O", 0.2443, 0.1782, 0.6155], ["Ti", 0.1021, 0.4013, 0.6933], ["O", 0.7297, 0.6587, 0.3602], ["O", 0.984, 0.448, 0.3736], ["O", 0.1929, 0.0855, 0.7369], ["O", 0.2492, 0.4129, 0.4636], ["Si", 0.7347, 0.299, 0.8133], ["Ti", 0.1109, 0.9036, 0.7501], ["Si", 0.4865, 0.3306, 0.2936], ["O", 0.7333, 0.5692, 0.7448], ["O", 0.1883, 0.3036, 0.6836], ["O", 0.6315, 0.1168, 0.4972], ["Ti", 0.723, 0.5779, 0.29], ["O", 0.3646, 0.8348, 0.6834], ["O", 0.2825, 0.7913, 0.4697], ["O", 0.0677, 0.6315, 0.8766], ["O", 0.8409, 0.7273, 0.2509], ["O", 0.9716, 0.0523, 0.6378], ["O", 0.6174, 0.616, 0.6714], ["O", 0.7467, 0.9429, 0.4513], ["O", 0.5586, 0.6253, 0.2768], ["Ti", 0.7033, 0.9734, 0.3098], ["O", 0.3498, 0.2196, 0.5228], ["Ti", 0.6124, 0.458, 0.6941], ["O", 0.7528, 0.0259, 0.5767], ["O", 0.4573, 0.0515, 0.4114], ["O", 0.6716, 0.7367, 0.5726], ["H", 0.4686, 0.5468, 0.2745], ["H", 0.2776, 0.3054, 0.306], ["H", 0.1262, 0.0114, 0.2401], ["H", 0.5595, 0.6841, 0.3064], ["H", 0.753, 0.5014, 0.8088], ["H", 0.9735, 0.5714, 0.8669], ["H", 0.9498, 0.3477, 0.809], ["H", 0.6447, 0.8853, 0.8349]]}, "structure_after_r2scan": {"lattice_angstrom": [[11.424, 0.0, 0.0], [-5.712, 9.894, 0.0], [0.0, 0.0, 24.217]], "sites_fractional": [["W", 0.2614, 0.7703, 0.0503], ["Se", 0.9251, 0.4335, 0.9819], ["Se", 0.9265, 0.4369, 0.1193], ["W", 0.4269, 0.1033, 0.0507], ["Se", 0.0954, 0.7715, 0.9811], ["Se", 0.0933, 0.7702, 0.1185], ["W", 0.2599, 0.2698, 0.0503], ["Se", 0.9263, 0.9368, 0.9805], ["Se", 0.9245, 0.9349, 0.1178], ["W", 0.4268, 0.6032, 0.0502], ["Se", 0.0936, 0.27, 0.9812], ["Se", 0.093, 0.2691, 0.1194], ["W", 0.5942, 0.9362, 0.0507], ["Se", 0.2599, 0.6028, 0.9812], ["Se", 0.2603, 0.6031, 0.1193], ["W", 0.5934, 0.4358, 0.0501], ["Se", 0.2611, 0.104, 0.9811], ["Se", 0.2595, 0.1028, 0.1192], ["W", 0.7591, 0.7686, 0.0493], ["Se", 0.4267, 0.4363, 0.9812], ["Se", 0.427, 0.4365, 0.1191], ["W", 0.9263, 0.1032, 0.0499], ["Se", 0.5925, 0.7698, 0.9808], ["Se", 0.5939, 0.7688, 0.1193], ["W", 0.759, 0.2686, 0.0509], ["Se", 0.4291, 0.938, 0.9821], ["Se", 0.4272, 0.9364, 0.1197], ["W", 0.9266, 0.6027, 0.0495], ["Se", 0.593, 0.2687, 0.9815], ["Se", 0.5928, 0.2698, 0.1198], ["W", 0.0934, 0.9374, 0.0497], ["Se", 0.7593, 0.6017, 0.9805], ["Se", 0.7601, 0.6029, 0.1186], ["W", 0.0933, 0.4361, 0.0504], ["Se", 0.7592, 0.1028, 0.9812], ["Se", 0.7605, 0.1026, 0.1198], ["O", 0.8394, 0.5094, 0.3152], ["Ti", 0.4927, 0.5908, 0.6057], ["O", 0.5444, 0.9376, 0.7488], ["O", 0.7218, 0.2251, 0.3948], ["O", 0.0669, 0.4549, 0.5192], ["O", 0.6103, 0.4109, 0.2484], ["Ti", 0.8053, 0.7002, 0.5312], ["O", 0.8162, 0.3625, 0.5102], ["Ti", 0.5403, 0.7847, 0.7259], ["Ti", 0.326, 0.0761, 0.5872], ["O", 0.045, 0.3409, 0.6094], ["O", 0.9937, 0.1605, 0.5439], ["Ti", 0.4259, 0.9865, 0.7004], ["O", 0.5275, 0.2191, 0.5748], ["Si", 0.9216, 0.8784, 0.2698], ["O", 0.4878, 0.5474, 0.4216], ["Ti", 0.1326, 0.7493, 0.8516], ["Ti", 0.3675, 0.7814, 0.607], ["O", 0.4234, 0.3262, 0.7296], ["Ti", 0.9008, 0.2454, 0.3882], ["O", 0.8978, 0.2044, 0.4634], ["O", 0.6993, 0.388, 0.6545], ["O", 0.5482, 0.3908, 0.3496], ["Ti", 0.2724, 0.1905, 0.6977], ["Ti", 0.3609, 0.1299, 0.4545], ["O", 0.7833, 0.25, 0.5956], ["Ti", 0.6252, 0.7595, 0.4246], ["O", 0.9153, 0.8176, 0.7501], ["O", 0.8914, 0.2738, 0.7041], ["O", 0.2477, 0.896, 0.3312], ["O", 0.6082, 0.0866, 0.663], ["O", 0.986, 0.8922, 0.3325], ["O", 0.6937, 0.4953, 0.5465], ["O", 0.1883, 0.7215, 0.5806], ["O", 0.0269, 0.06, 0.444], ["Ti", 0.375, 0.5436, 0.4761], ["O", 0.4879, 0.8688, 0.546], ["O", 0.0859, 0.8039, 0.6803], ["Ti", 0.7304, 0.2528, 0.6869], ["Ti", 0.4967, 0.3514, 0.5467], ["O", 0.1647, 0.5502, 0.666], ["O", 0.3632, 0.103, 0.667], ["O", 0.1534, 0.9208, 0.5744], ["Ti", 0.134, 0.5336, 0.5851], ["O", 0.6378, 0.7478, 0.7768], ["O", 0.1159, 0.4665, 0.7617], ["Ti", 0.7422, 0.7169, 0.7306], ["O", 0.4135, 0.9688, 0.6084], ["O", 0.4545, 0.495, 0.5283], ["O", 0.0483, 0.9806, 0.2313], ["O", 0.0873, 0.8727, 0.834], ["Ti", 0.7839, 0.4194, 0.5829], ["O", 0.6576, 0.2538, 0.7529], ["O", 0.9738, 0.7182, 0.5175], ["O", 0.3758, 0.6683, 0.7578], ["O", 0.5763, 0.8965, 0.854], ["O", 0.4744, 0.7292, 0.6469], ["Ti", 0.6343, 0.5091, 0.4064], ["Ti", 0.4678, 0.9513, 0.8244], ["Ti", 0.2169, 0.6437, 0.7356], ["O", 0.133, 0.7228, 0.7739], ["O", 0.4649, 0.7407, 0.4552], ["O", 0.0711, 0.2577, 0.3663], ["Ti", 0.891, 0.027, 0.4873], ["Ti", 0.4418, 0.9011, 0.4771], ["Ti", 0.6826, 0.2653, 0.4587], ["O", 0.8112, 0.0919, 0.3449], ["O", 0.3522, 0.9776, 0.7653], ["O", 0.349, 0.9963, 0.5116], ["O", 0.1637, 0.9346, 0.4413], ["Ti", 0.7879, 0.8901, 0.6124], ["Ti", 0.0761, 0.1809, 0.6144], ["O", 0.4537, 0.161, 0.2977], ["O", 0.5359, 0.9639, 0.301], ["O", 0.806, 0.9208, 0.2646], ["O", 0.5556, 0.1289, 0.8458], ["O", 0.7765, 0.4717, 0.4217], ["O", 0.7198, 0.8446, 0.682], ["O", 0.5346, 0.2984, 0.4623], ["O", 0.3584, 0.3272, 0.2706], ["O", 0.4763, 0.4096, 0.6169], ["O", 0.7129, 0.406, 0.8424], ["O", 0.3126, 0.8307, 0.8624], ["O", 0.0138, 0.6786, 0.3885], ["Ti", 0.4297, 0.0146, 0.3351], ["O", 0.8686, 0.89, 0.5349], ["Ti", 0.606, 0.0641, 0.5793], ["O", 0.2891, 0.1878, 0.4016], ["O", 0.7188, 0.6781, 0.4639], ["O", 0.8641, 0.7382, 0.6129], ["O", 0.6165, 0.8027, 0.3531], ["Si", 0.901, 0.5208, 0.3763], ["Ti", 0.9319, 0.2902, 0.5381], ["O", 0.3204, 0.5943, 0.571], ["Ti", 0.1606, 0.8361, 0.5029], ["Ti", 0.1563, 0.2294, 0.4192], ["O", 0.9535, 0.5417, 0.6032], ["O", 0.819, 0.2468, 0.8338], ["Ti", 0.0308, 0.7513, 0.6141], ["Ti", 0.0984, 0.8546, 0.3716], ["O", 0.2281, 0.1666, 0.6153], ["Ti", 0.072, 0.3736, 0.6986], ["O", 0.7246, 0.6426, 0.3593], ["O", 0.9703, 0.4281, 0.3811], ["O", 0.1658, 0.0588, 0.7421], ["O", 0.2276, 0.3872, 0.4603], ["Si", 0.6868, 0.2598, 0.8204], ["Ti", 0.0929, 0.8768, 0.7572], ["Si", 0.4886, 0.3154, 0.2902], ["O", 0.706, 0.5406, 0.7439], ["O", 0.154, 0.2712, 0.6871], ["O", 0.6138, 0.0998, 0.5018], ["Ti", 0.7278, 0.5672, 0.2877], ["O", 0.3208, 0.8055, 0.6827], ["O", 0.2638, 0.7707, 0.472], ["O", 0.0083, 0.577, 0.8706], ["O", 0.8505, 0.7195, 0.2519], ["O", 0.956, 0.0228, 0.6386], ["O", 0.5739, 0.5956, 0.6793], ["O", 0.7277, 0.9268, 0.4515], ["O", 0.5643, 0.6127, 0.2737], ["Ti", 0.6926, 0.9502, 0.3088], ["O", 0.3253, 0.1989, 0.5204], ["Ti", 0.5773, 0.4381, 0.6932], ["O", 0.7232, 0.9963, 0.5857], ["O", 0.4446, 0.0321, 0.4134], ["O", 0.6468, 0.7109, 0.5756], ["H", 0.4754, 0.5381, 0.2644], ["H", 0.2686, 0.2657, 0.2838], ["H", 0.1207, 0.9619, 0.2259], ["H", 0.5561, 0.6638, 0.3044], ["H", 0.698, 0.4593, 0.8149], ["H", 0.9104, 0.5268, 0.8663], ["H", 0.9073, 0.3256, 0.8296], ["H", 0.6247, 0.8537, 0.8399]]}, "definitions": "The barrier for holes is the channel's valence edge less the insulator's, and that for electrons is the insulator's conduction edge less the channel's. By our own rule, the glass's valence edge passes over one filled level for every 20 anions, which in oxides usually puts it 0.2 to 0.7 eV under the highest, and with nitrogen can put it further. Its conduction edge passes over up to as many empty levels that are spread over fewer than ten atoms.", "run_times": ["r²SCAN and HSE06 on the channel in our DFT code, 2 runs (3 to 12 atoms): 24 to 45 s each on 16 vCPUs (AMD EPYC, Intel Xeon).", "melt, quench and vibrations of the glass with PET-MAD, 6 runs (108 atoms): 3,238 to 3,544 s each on 4 vCPUs (AMD EPYC).", "r²SCAN relaxation of the glass in our DFT code, 6 runs (108 atoms): 211 to 749 s each on 16 vCPUs (AMD EPYC, Intel Xeon).", "levels of the glass in our DFT code, once with HSE06 and twice with dielectric-dependent PBE0, 6 runs (108 atoms): 334 to 877 s each on 16 vCPUs (AMD EPYC, Intel Xeon).", "melt and quench of the film with PET-MAD, 16 runs (135 atoms): 866 to 2,298 s each on 4 vCPUs (AMD EPYC, Intel Xeon).", "relaxation of the sheet on the film with PET-MAD and D3, 16 runs (171 atoms): 312 to 675 s each on 4 vCPUs (AMD EPYC, Intel Xeon).", "r²SCAN+rVV10 relaxation of the stack in our DFT code, 16 runs (171 atoms): 94 to 310 s each on 16 vCPUs (AMD EPYC, Intel Xeon)."]}